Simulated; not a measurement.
{"formula": "Rb2Te5", "space_group": "C2/m", "property": "band gap", "method": {"name": "HSE06, without phonons or spin–orbit coupling, but for the values that name the coupling", "program": "dft"}, "notes": ["HSE06's band edges were sought on its k-mesh, at points where the ground state's bands lie at or near their edges, and where its own levels pointed to a narrower gap. So a place that symmetry doesn't fix is usually taken from those bands, and is only rough.", "The change that spin–orbit coupling makes to the gap is from HSE06 made self-consistent with it.", "In our tests on 16 gaps under 4 eV, HSE06 with the coupling was 0.2 eV narrower than measured on average, and it can be 1 eV narrower in an ionic crystal.", "Coordinates of k are in the reciprocal axes of the conventional cell."], "values": {"band_gap_eV": 0.83, "gap_type": "indirect", "valence_top_at": "Γ", "conduction_bottom_at": "near k = (0, 0.51, 0.5)", "least_direct_gap_eV": 1.09, "least_direct_gap_at": "Γ", "band_gap_with_spin_orbit_eV": 0.75, "least_direct_gap_with_spin_orbit_eV": 1.04}, "structure": {"cell": {"a": 11.611, "b": 9.1, "c": 5.776, "beta": 116.96}, "sites": [["Rb", "4i", 0.3169, 0, 0.6438], ["Te", "2a", 0, 0, 0], ["Te", "8j", 0.093, 0.2415, 0.7596]], "relaxed_in": "r²SCAN+rVV10", "starting_structure": "a calculated one from the Materials Project"}, "ground_state": {"method": "r²SCAN+rVV10", "program": "dft", "energy_above_hull_meV_per_atom": 0, "band_gap_eV": 0.48, "band_gap_with_spin_orbit_eV": 0.43, "magnetic_order": "none"}, "notes_on_the_results": {"on_the_method": {"known_error": "In our tests on 27 semiconductors to which it gave under 1 eV, HSE06 missed the measured gap by 0.2 eV on average."}}, "run_times": {"this_property": ["HSE06 single point with band energies, 2 runs (7 atoms): 19 s (18 k-points, bands at 1 k-point) and 1.7 min (75 k-points, bands at 7 k-points) on 16 vCPUs (AMD EPYC).", "HSE06+SOC single point with band energies (7 atoms, 18 k-points, bands at 1 k-point): 2.1 min on 16 vCPUs (AMD EPYC).", "Together these used 67 vCPU-minutes."]}}